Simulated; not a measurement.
{"material": "amorphous Zr₇₀La₃₀ oxide", "nominal_atomic_percent": {"La": 10.53, "O": 64.91, "Zr": 24.56}, "how_its_cells_were_made": "The learned potential PET-MAD-S 1.6 cooled 6 melts of about 98 atoms (starting temperature 3600 to 4200 K) at 79 to 93 K/ps, with its pressure corrected to DFT's, to 45% of their starting temperature, and then to 300 K in a few ps. VASP, in r²SCAN+rVV10 without spin, then relaxed each glass's atoms and volume at 0 K. Springs kept the hot anions from pairing. So fast a quench leaves more disorder than a real glass has, and the composition may really crystallise or unmix.", "cell": "Number 3 of 6. One cell's values scatter about the glass's.", "atoms_in_the_cell": {"La": 10, "O": 63, "Zr": 24}, "structure": {"method": "A learned potential's quench, last relaxed in r²SCAN+rVV10 by our DFT code.", "cubic_cell_side_angstrom": 11.066, "positions_angstrom": {"La": [[3.66, 5.87, 5.42], [7.05, 7.17, 10.0], [7.85, 10.9, 0.92], [4.43, 0.55, 3.02], [1.68, 8.98, 4.31], [2.83, 2.69, 7.74], [9.14, 3.59, 7.21], [7.55, 0.28, 8.29], [2.04, 3.29, 0.86], [5.57, 4.81, 1.72]], "O": [[0.24, 7.44, 6.64], [10.23, 3.5, 9.63], [0.9, 8.64, 9.84], [5.79, 7.36, 6.06], [7.29, 4.23, 3.72], [9.59, 3.96, 1.17], [9.13, 1.75, 2.92], [4.23, 2.42, 1.25], [1.56, 1.9, 5.99], [6.49, 1.16, 3.93], [5.61, 10.15, 7.98], [9.92, 4.15, 5.06], [3.43, 5.74, 0.58], [0.76, 5.33, 0.61], [1.93, 6.57, 8.76], [7.35, 7.8, 3.6], [4.22, 2.89, 4.44], [5.04, 4.22, 10.04], [2.97, 7.83, 6.3], [8.65, 10.19, 3.0], [10.36, 8.61, 4.53], [2.09, 4.03, 9.6], [9.11, 8.08, 0.91], [7.71, 4.86, 8.85], [8.02, 9.65, 10.02], [1.78, 4.53, 5.67], [9.74, 1.3, 7.9], [1.41, 6.6, 4.09], [5.31, 6.12, 3.69], [10.51, 10.46, 10.8], [10.96, 4.96, 7.42], [8.91, 6.59, 5.69], [8.27, 10.13, 6.08], [3.24, 9.48, 8.23], [5.27, 2.5, 6.96], [7.85, 5.49, 0.38], [5.83, 7.14, 1.09], [10.55, 9.63, 7.91], [9.7, 6.06, 2.96], [7.88, 1.94, 5.96], [0.51, 1.55, 0.75], [3.85, 1.37, 9.44], [3.03, 10.14, 0.2], [10.11, 6.61, 9.97], [2.13, 1.24, 3.29], [0.38, 3.13, 3.12], [5.89, 0.22, 10.59], [4.34, 9.81, 4.8], [6.86, 2.88, 0.82], [0.66, 10.25, 2.45], [1.46, 10.04, 6.34], [8.6, 7.92, 8.21], [5.79, 9.98, 2.07], [1.15, 1.11, 8.6], [6.69, 4.6, 6.23], [6.85, 2.5, 9.13], [8.75, 1.47, 10.52], [10.47, 0.6, 4.85], [4.08, 4.89, 7.67], [4.94, 7.21, 9.23], [2.71, 4.55, 2.87], [3.33, 7.95, 2.65], [0.69, 7.78, 1.53]], "Zr": [[2.11, 6.4, 2.04], [8.27, 3.6, 10.57], [5.94, 4.08, 8.09], [0.29, 0.52, 6.77], [5.4, 8.14, 2.66], [9.84, 8.72, 9.71], [6.17, 2.81, 5.12], [0.05, 5.79, 5.43], [9.9, 6.05, 0.92], [0.44, 5.24, 9.3], [5.36, 2.19, 10.67], [2.12, 3.06, 4.28], [0.08, 1.07, 2.81], [7.07, 6.2, 4.93], [1.16, 9.56, 0.59], [8.39, 0.43, 4.58], [9.28, 3.77, 3.15], [4.21, 10.5, 9.65], [9.21, 8.25, 2.98], [3.63, 5.81, 9.59], [4.66, 8.99, 6.58], [9.43, 8.45, 6.5], [1.5, 8.52, 7.86], [10.68, 1.36, 9.95]]}}, "density": {"method": "The volume that VASP's r²SCAN+rVV10 gave after the learned potential's quench.", "known_error": "It was 4% from the measured density (root mean square) in 45 oxide glasses and dense films.", "g_per_cm3": 5.62}, "thermal_conductivity": {"method": "Calculated by the harmonic theory of Allen and Feldman, in r²SCAN+rVV10 without spin, by our plane-wave PAW DFT code. That relaxed the cell's atoms again at its volume, to 0.003 eV/Å, and found its force constants by perturbation theory, at 500 eV and Γ. They were interpolated to 4×4×4 wavevectors, with the long-ranged forces of the Born charges. A mode's diffusivity sums its couplings to the others by the heat flux, and we gave that sum's delta function a Gaussian's standard deviation of 1 meV, which is four spacings of the lower half of the modes. The modes have Bose–Einstein statistics, and the structure is frozen at every temperature. Anharmonicity, the long free paths of sound waves, any electrons' heat and a film's interfaces are left out.", "known_error": "It usually reads low, and it failed its check on films. For about 55 bulk oxide glasses at room temperature, it gave a median 0.8 of the measured value, and 0.65 to 1.1 for eight in ten. About a quarter of those were measured as diffusivities, which we multiplied by our own heat capacities. For 19 oxide and nitride films the median was 0.8 too, but that range was 0.5 to 1.6, and it predicted the changes between one laboratory's films no better than assuming none. In–Zn and In–Ga–Zn oxides read 0.45 to 0.75, and no oxide of Hf or Zr could be checked. Other temperatures are nearly unchecked, and the cold values can be much lower still, as Si₃N₄'s was at 100 K.", "cautions": ["Some of these results are doubtful; see the notes after them."], "at_300_k_w_per_m_k": 0.901, "along_x_y_and_z_at_300_k_w_per_m_k": [0.904, 0.869, 0.929], "by_temperature_w_per_m_k": {"100 K": 0.466, "150 K": 0.641, "200 K": 0.762, "250 K": 0.844, "300 K": 0.901, "400 K": 0.969, "500 K": 1.01, "600 K": 1.03}, "notes_on_the_results": {"cautions": ["In this cell, some interpolated modes away from Γ are imaginary, and are left out."]}}, "dielectric_response": {"method": "Perturbation theory in r²SCAN+rVV10 by our DFT code, on a shifted 2×2×2 mesh, with the ions' part from the harmonic modes at Γ. One soft mode can dominate that part in a cell.", "known_error": "These weren't themselves checked against measurements. In 356 oxide cells both constants were a median 2% above those of a method in VASP, whose static constant erred by about 25% against measured oxides. That one was 1.6 to 1.8 times too high for five of nine films with much La or Zr, and only 0.4 to 0.6 of the four highest measured constants, those of Nb₂O₅, SrTa₂O₆, LaLuO₃ and a bismuth borate.", "electronic_dielectric_constant": 4.47, "static_dielectric_constant": 26.7, "mean_born_charges_e": {"La": 4.3, "O": -2.63, "Zr": 5.11}}, "run_times": ["r²SCAN+rVV10 relaxation, perturbation theory with a field and Allen–Feldman sums in our DFT code (97 atoms): 540 s on 16 vCPUs (AMD EPYC)."]}